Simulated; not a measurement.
{"formula": "Ca2Cu3Ga2", "space_group": "C2/m", "property": "orbital make-up of the electronic states", "method": {"name": "r²SCAN, with Löwdin's projections of the states", "program": "our DFT code", "known_error": "In our tests on 61 crystals, our DFT code and VASP agreed within 0.05 eV on a centre and 1 point on a share nine times in ten, but another choice of orbitals often changes a share by 10 to 60% of itself, and typically moves a centre by 0.1 eV, or by 0.3 for an early metal's d and 0.7 for a metal's p."}, "notes": ["Our DFT code projects the states on free atoms' orbitals, made orthogonal by Löwdin's method, and our own script averages over energy, so counts and shares are approximate.", "A shell's centre is the mean energy of the middle 80% of its filled states, over all its element's atoms, and its marks are the means around their 10% and 90% points. Its count includes its share of the bonds, so a formally empty shell has one too.", "Energies are from the Fermi level, and states are counted down to −12 eV, or −17 for Ga 4s and Ga 4p. A shell may have gaps between its marks, so its centre is a mean and needn't be a level. Weight in a distant band can pull a mark far out, and the centre too.", "Densities of states are of both spins, and are converged to about 5%, except beside narrow peaks and in dips. Those at the Fermi level are averaged over about 0.1 eV, so beside a steep edge they take in its tail.", "The rest of the states lies in shells that aren't named, such as most elements' outer s, or in no orbital, as between the atoms. Most metals' empty p shells aren't projected on, so their neighbours' counts and shares take in part of that weight.", "The empty d shell of Ca is projected on for the shares, and not for the counts.", "The d shell of Ca is wide enough to take in part of the neighbours' states, so its weight at the Fermi level can be too high."], "values": {"filled_shells": {"Cu 3d": {"electrons_per_atom": 9.8, "centre_eV": -3.19, "lower_mark_eV": -4.0, "upper_mark_eV": -2.4}, "Ga 4s": {"electrons_per_atom": 1.5, "centre_eV": -6.48, "lower_mark_eV": -8.7, "upper_mark_eV": -1.7}, "Ga 4p": {"electrons_per_atom": 3.1, "centre_eV": -2.48, "lower_mark_eV": -5.5, "upper_mark_eV": -0.4}}, "states_at_the_fermi_level_per_eV_per_atom": 0.39, "mean_states_per_eV_per_atom_in_ranges_from_the_fermi_level": {"−1.5 to 0 eV": 0.43, "−0.3 to 0 eV": 0.41, "0 to 0.3 eV": 0.42, "0 to 1.5 eV": 0.42}, "shares_at_the_fermi_level_percent": {"Ga 4p": 42, "Ca 3d": 30, "Cu 3d": 11, "Ga 4s": 2, "the rest": 16}, "states_at_the_fermi_level_per_eV_per_atom_of_its_element": {"Ca 3d": 0.41, "Cu 3d": 0.098, "Ga 4s": 0.024, "Ga 4p": 0.56}}, "structure": {"cell": {"a": 10.761, "b": 4.028, "c": 6.909, "beta": 117.77}, "sites": [["Ca", "4i", 0.3662, 0, 0.2432], ["Cu", "2a", 0, 0, 0], ["Cu", "4i", 0.1535, 0, 0.4194], ["Ga", "4i", 0.361, 0, 0.7894]], "relaxed_in": "r²SCAN", "starting_structure": "a calculated one from the Alexandria database"}, "ground_state": {"method": "r²SCAN", "program": "our DFT code", "energy_above_hull_meV_per_atom": 61, "magnetic_order": "none"}, "notes_on_the_results": {"notes": ["Within 1.5 eV of the Fermi level the density of states, per eV and atom and averaged over about 0.1 eV, is highest (0.51) at −0.40 eV. Within 1.5 eV of the Fermi level it is lowest (0.36) at +1.35 eV."]}, "run_times": {"this_property": ["Our DFT code, r²SCAN single point with density of states, 2 runs (7 atoms, 10×10×10 k-mesh, 19×19×19 k-mesh for the density of states): 64 to 73 s each on 16 vCPUs (AMD EPYC).", "Of these, the runs added for the analysis of the shells (methods run: r²SCAN) used 19 vCPU-minutes.", "Of these, the runs added for the analysis of the Fermi level (methods run: r²SCAN) used 17 vCPU-minutes.", "A calculation may also rest on runs that weren't added for it."]}}